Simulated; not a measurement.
{"formula": "Sc3SeS2", "space_group": "Immm", "property": "Bader charges", "method": {"name": "r²SCAN, with Bader's analysis of the density", "program": "our DFT code", "known_error": "In our tests on over 100 crystals, our DFT code's and VASP's mean charges of an element differed by 0.01 e in the median, and by about 0.3 e at most, in perchlorates, where our DFT code's match a calculation with all the electrons."}, "notes": ["A Bader charge is not an oxidation state: in a salt it's usually smaller, and in an alloy it also counts how the atoms share the space.", "Our own script averages the atoms' charges, and gives any maximum of the density on a bond between two like atoms of a non-metal or metalloid to those atoms.", "Electrons between the atoms, as in an electride, count as an atom's unless the density has a maximum there."], "structure": {"cell": {"a": 3.742, "b": 5.292, "c": 11.253}, "sites": [["Sc", "2a", 0, 0, 0], ["Sc", "4i", 0, 0, 0.3193], ["Se", "2d", 0.5, 0, 0.5], ["S", "4j", 0.5, 0, 0.1632]], "relaxed_in": "r²SCAN", "starting_structure": "a calculated one from the Alexandria database"}, "values": {"mean_charges_e": {"Sc": 1.61, "Se": -1.5, "S": -1.66}, "mean_basin_volumes_Å3": {"Sc": 11.0, "Se": 28.0, "S": 25.2}}, "ground_state": {"method": "r²SCAN", "program": "our DFT code", "energy_above_hull_meV_per_atom": 53, "magnetic_order": "none"}, "run_times": {"this_property": ["Our DFT code, r²SCAN single point with Bader charges (6 atoms, 960 k-points): 19 s on 4 vCPUs (AMD EPYC)."]}}